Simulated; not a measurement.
{"formula": "Sr(OH)2", "space_group": "Pnma", "property": "point defect", "of": {"defect": "H vacancy", "site": ["H", "4c", 0.4093, 0.25, 0.1885]}, "method": {"name": "HSE06 supercell at one k-point, with the atoms held where r²SCAN left them after a search in PBEsol, and corrected for its size", "program": "VASP 6.6.1, with our DFT code for the band gap and the permittivities, and pydefect 0.10.1 for the correction"}, "notes": ["Only the nearest neighbours are listed, so longer bonds may be left out.", "The remaining notes are on the crystal's structure and ground state.", "The gap in r²SCAN is typically 20 to 30% too narrow, by our tests."], "caution": "Some of these results are doubtful; see the notes after them.", "values": {"host_band_gap_eV": 5.92, "stable_charges": [1, 0, -1], "transition_levels": [{"charges": "+1/0", "above_valence_band_eV": 1.9, "below_conduction_band_eV": 4.02}, {"charges": "0/-1", "above_valence_band_eV": 2.45, "below_conduction_band_eV": 3.47}]}, "structure": {"cell": {"a": 9.833, "b": 3.915, "c": 6.041}, "sites": [["Sr", "4c", 0.1602, 0.25, 0.102], ["O", "4c", 0.3737, 0.25, 0.8706], ["O", "4c", 0.3939, 0.25, 0.3473], ["H", "4c", 0.4093, 0.25, 0.1885], ["H", "4c", 0.4717, 0.25, 0.8718]], "relaxed_in": "r²SCAN", "starting_structure": "a calculated one from the Materials Project"}, "ground_state": {"method": "r²SCAN", "program": "our DFT code", "energy_above_hull_meV_per_atom": 0, "magnetic_order": "none"}, "notes_on_the_results": {"notes": ["Charges from +1 to −1 were calculated, in a supercell of 80 atoms whose images lie 9.9 Å apart. There, at one mean-value k-point, away from Γ, VASP relaxed eight defect structures with PBEsol, and then, with r²SCAN, the best at each charge that the defect held. A relaxation stops, often at its first step in the second functional, once it is predicted to gain under 4 meV more in the first or 8 meV in the second, and that gain is counted. One that runs out of steps may have up to 50 meV left. The size correction (after Kumagai and Oba) uses a static permittivity of 8.8 to 9.6 by axis. Of two sites it is on the one that is lowest at a charge of −1, by 0.24 eV in PBEsol. Its other charges were started only there, and on another site its levels may differ.", "VASP then ran HSE06 on three of the defect's structures and on the perfect cell, with the atoms held. Those are the states that were stable in r²SCAN or might become so, and the hybrid hasn't tested any other charge. The valence-band top is the perfect cell's highest level, moved by r²SCAN's step from its k-point to the true top, and the gap of 5.9 eV is HSE06's by our DFT code.", "As the Fermi level rises through the gap, the defect's charge goes from +1 to 0, then −1. (+1/0) lies 1.90 eV above the valence-band top and 4.02 eV below the conduction-band bottom. (0/−1) lies 2.45 eV above the valence-band top and 3.47 eV below the conduction-band bottom.", "Counting from the valence-band top, the study from r²SCAN's energies, in the same gap, has (+1/0) at 1.68 eV; (0/−1) at 2.37 eV.", "At a charge of −1, one H atom nearby moves 1.0 Å, to lie between two empty sites, and then has 1 O at 0.98 Å. At a charge of 0, with one unpaired electron and 91% of the atoms' spin on one O, its nearest O (at first 0.97 Å away) moves about 0.05 Å outwards. At a charge of +1, one H atom nearby moves 1.4 Å, to lie between two empty sites, and then has 1 O at 1.01 Å, and two O have formed a bond of 1.50 Å.", "At a charge of +1, HSE06 leaves a force of 0.8 eV/Å, net of any in the perfect cell, on an atom, so that state might gain up to some tenths of an eV by relaxing.", "HSE06 often makes so wide a gap too narrow, by a few tenths of an eV or, in the widest, by over 2 eV, so levels may lie further from one edge or both than is given, and one just inside the true gap may be missed.", "The remaining notes are on the crystal's structure and ground state.", "An estimate puts this formula's other structure higher. It rests on a stored DFT result in ABINIT's r²SCAN, shifted by a fit to the scale of our DFT code's r²SCAN. Only the shift depends on a structure that a learned potential relaxed."], "on_the_method": {"known_error": "This sort of defect wasn't checked systematically, but donors' levels deeper than 0.1 eV were 0.3 eV from measured ones on average, and anion vacancies' 0.5 eV."}}, "run_times": {"this_property": ["Our DFT code, r²SCAN single point (20 atoms, 40 k-points): 6 s on 4 vCPUs (Intel Xeon).", "Our DFT code, HSE06 single point with band energies (20 atoms, 30 k-points, bands at 2 k-points): 36 s on 16 vCPUs (AMD EPYC).", "Our DFT code, r²SCAN single point with band energies (20 atoms, 96 k-points, bands at 4 k-points): 15 s on 4 vCPUs (Intel Xeon).", "Our DFT code, r²SCAN DFPT Γ-point phonons, permittivity and Born charges with their ground state (20 atoms, 40 k-points, further k-points of its own for the field's response): 32 s on 16 vCPUs (AMD EPYC).", "pydefect, finite-size charge corrections, 11 runs: 2 to 3 s each on 4 vCPUs, summing to 28 s.", "Its runs, timed or not, include those on the perfect crystal, and the semilocal search for the defect's structures."]}}